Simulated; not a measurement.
{"material": "amorphous Si₉₀B₁₀ oxynitride with 25% N", "nominal_atomic_percent": {"B": 3.66, "N": 15.85, "O": 47.56, "Si": 32.93}, "how_its_cells_were_made": "The learned potential PET-MAD-S 1.6 cooled 6 melts of about 99 atoms (starting temperature 4100 to 4500 K) at 110 to 120 K/ps, with its pressure corrected to DFT's, to 45% of their starting temperature, and then to 300 K in a few ps. VASP, in r²SCAN+rVV10 without spin, then relaxed each glass's atoms and volume at 0 K. Springs kept the hot anions from pairing. So fast a quench leaves more disorder than a real glass has, and the composition may really crystallise or unmix.", "caution": "Some of these results are doubtful; see the notes after them.", "cell": "Number 3 of 6. One cell's values scatter about the glass's.", "atoms_in_the_cell": {"B": 3, "N": 15, "O": 46, "Si": 32}, "structure": {"method": "A learned potential's quench, last relaxed in r²SCAN+rVV10 by our DFT code.", "cubic_cell_side_angstrom": 10.804, "positions_angstrom": {"B": [[0.12, 3.79, 4.81], [3.62, 1.6, 3.31], [0.57, 3.3, 0.02]], "N": [[0.06, 9.63, 3.03], [2.55, 9.35, 9.74], [2.41, 8.97, 1.57], [7.66, 2.36, 0.47], [0.51, 2.67, 5.29], [0.78, 4.55, 10.18], [4.39, 7.31, 9.63], [4.4, 2.9, 7.34], [3.31, 4.65, 0.64], [0.07, 9.32, 0.17], [4.88, 8.63, 7.68], [3.73, 0.21, 2.97], [6.1, 4.3, 1.55], [10.57, 5.02, 4.25], [3.52, 4.55, 5.84]], "O": [[6.7, 4.56, 9.69], [3.32, 0.55, 0.42], [8.87, 4.22, 2.07], [5.82, 3.33, 5.11], [4.61, 6.76, 1.52], [8.73, 8.86, 4.37], [9.12, 6.71, 2.8], [8.57, 9.08, 1.75], [0.11, 8.78, 5.74], [7.86, 4.89, 4.4], [2.86, 5.02, 8.69], [7.8, 2.47, 8.61], [4.67, 8.81, 3.6], [1.61, 4.5, 2.66], [2.25, 8.47, 7.37], [4.97, 6.77, 5.1], [4.18, 5.02, 3.27], [1.26, 0.18, 6.55], [6.82, 7.59, 3.33], [8.23, 2.93, 6.01], [9.91, 0.35, 5.1], [6.34, 9.06, 5.59], [5.08, 5.71, 7.58], [4.05, 10.32, 5.71], [9.26, 0.42, 9.8], [7.48, 2.53, 3.33], [6.73, 7.08, 0.19], [4.97, 9.26, 0.8], [1.33, 2.65, 0.89], [2.25, 9.08, 4.29], [1.76, 6.93, 10.47], [2.3, 6.34, 4.54], [9.65, 4.15, 8.05], [7.08, 6.91, 8.54], [3.5, 0.73, 8.59], [10.05, 2.9, 10.47], [8.98, 5.67, 10.11], [10.01, 1.63, 7.39], [1.05, 0.72, 9.66], [3.46, 2.55, 2.36], [5.5, 2.08, 9.61], [0.91, 7.13, 2.69], [3.66, 1.96, 4.64], [5.77, 0.44, 7.37], [9.69, 0.71, 1.44], [10.74, 9.52, 8.25]], "Si": [[3.42, 8.47, 8.59], [3.7, 10.14, 1.44], [10.12, 9.64, 4.6], [7.4, 3.39, 1.89], [5.48, 7.11, 8.28], [2.33, 5.39, 10.21], [3.65, 9.87, 4.23], [3.92, 4.58, 7.52], [10.66, 10.38, 9.61], [2.6, 0.24, 9.81], [8.89, 2.79, 7.47], [4.71, 5.14, 1.72], [5.76, 8.01, 4.45], [9.09, 1.52, 0.18], [8.31, 8.08, 3.01], [3.79, 5.72, 4.67], [6.84, 2.94, 9.86], [4.32, 3.06, 5.62], [9.99, 4.54, 9.57], [4.86, 1.53, 8.22], [0.96, 9.41, 6.97], [2.47, 3.58, 1.66], [7.38, 6.03, 9.9], [5.33, 9.86, 6.6], [7.34, 3.38, 4.72], [9.07, 5.21, 3.36], [5.18, 7.68, 0.34], [1.18, 5.78, 3.53], [1.46, 8.66, 2.94], [10.0, 9.89, 1.58], [0.09, 1.24, 6.06], [1.64, 8.51, 0.11]]}}, "density": {"method": "The volume that VASP's r²SCAN+rVV10 gave after the learned potential's quench.", "known_error": "It was 4% from the measured density (root mean square) in 45 oxide glasses and dense films.", "g_per_cm3": 2.47}, "thermal_conductivity": {"method": "Calculated by the harmonic theory of Allen and Feldman, in r²SCAN+rVV10 without spin, by our plane-wave PAW DFT code. That relaxed the cell's atoms again at its volume, to 0.003 eV/Å, and found its force constants by perturbation theory, at 500 eV and Γ. They were interpolated to 4×4×4 wavevectors, with the long-ranged forces of the Born charges. A mode's diffusivity sums its couplings to the others by the heat flux, and we gave that sum's delta function a Gaussian's standard deviation of 1.8 meV, which is four spacings of the lower half of the modes. The modes have Bose–Einstein statistics, and the structure is frozen at every temperature. Anharmonicity, the long free paths of sound waves, any electrons' heat and a film's interfaces are left out.", "known_error": "It usually reads low, and it failed its check on films. For about 55 bulk oxide glasses at room temperature, it gave a median 0.8 of the measured value, and 0.65 to 1.1 for eight in ten. About a quarter of those were measured as diffusivities, which we multiplied by our own heat capacities. For 19 oxide and nitride films the median was 0.8 too, but that range was 0.5 to 1.6, and it predicted the changes between one laboratory's films no better than assuming none. In–Zn and In–Ga–Zn oxides read 0.45 to 0.75, and no oxide of Hf or Zr could be checked. Other temperatures are nearly unchecked, and the cold values can be much lower still, as Si₃N₄'s was at 100 K.", "at_300_k_w_per_m_k": 0.964, "along_x_y_and_z_at_300_k_w_per_m_k": [0.911, 0.975, 1.0], "by_temperature_w_per_m_k": {"100 K": 0.408, "150 K": 0.613, "200 K": 0.764, "250 K": 0.877, "300 K": 0.964, "400 K": 1.08, "500 K": 1.16, "600 K": 1.21}}, "dielectric_response": {"method": "Perturbation theory in r²SCAN+rVV10 by our DFT code, on a shifted 2×2×2 mesh, with the ions' part from the harmonic modes at Γ. One soft mode can dominate that part in a cell.", "known_error": "These weren't themselves checked against measurements. In 356 oxide cells both constants were a median 2% above those of a method in VASP, whose static constant erred by about 25% against measured oxides. That one was 1.6 to 1.8 times too high for five of nine films with much La or Zr, and only 0.4 to 0.6 of the four highest measured constants, those of Nb₂O₅, SrTa₂O₆, LaLuO₃ and a bismuth borate.", "electronic_dielectric_constant": 2.57, "static_dielectric_constant": 4.8, "mean_born_charges_e": {"B": 1.92, "N": -2.03, "O": -1.71, "Si": 3.23}}, "notes_on_the_results": {"caution": ["In this cell, as last relaxed in r²SCAN+rVV10 by our DFT code, boron has only two neighbours within 2 Å at 1 of 3 sites. The learned potential's fast quench often leaves such atoms, which a real glass needn't have. In r²SCAN+rVV10, cells with them typically have a harmonic mode at 1,800 to 2,100 cm⁻¹, which cells without them lack."]}, "run_times": ["r²SCAN+rVV10 relaxation, perturbation theory with a field and Allen–Feldman sums in our DFT code (96 atoms): 236 s on 16 vCPUs (AMD EPYC)."]}